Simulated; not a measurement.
{"formula": "ScPSe4", "space_group": "P-1", "property": "band gap", "method": {"name": "HSE06, without phonons or spin–orbit coupling, but for the values that name the coupling", "program": "dft", "known_error": "In our tests on 150 semiconductors to which it gave 1 to 4 eV, HSE06 missed the measured gap by 0.3 eV on average, and was up to about 1 eV too narrow in ionic ones."}, "notes": ["HSE06's band edges were sought on its k-mesh, at points where the ground state's bands lie at or near their edges, and where its own levels pointed to a narrower gap. So a place that symmetry doesn't fix is usually taken from those bands, and is only rough.", "Coordinates of k are in the reciprocal axes of the conventional cell."], "values": {"band_gap_eV": 1.74, "gap_type": "indirect", "valence_top_at": "near k = (−0.39, 0.03, 0.08)", "conduction_bottom_at": "near k = (0.06, 0.04, 0.24)", "least_direct_gap_eV": 1.82, "least_direct_gap_at": "Γ", "band_gap_with_spin_orbit_eV": 1.73}, "structure": {"cell": {"a": 6.527, "b": 6.796, "c": 6.942, "alpha": 84.5, "beta": 88.75, "gamma": 80.76}, "sites": [["Sc", "2i", 0.2047, 0.1929, 0.0652], ["P", "2i", 0.3113, 0.7704, 0.8079], ["Se", "2i", 0.0732, 0.0416, 0.7411], ["Se", "2i", 0.1122, 0.54, 0.7774], ["Se", "2i", 0.4127, 0.2597, 0.3739], ["Se", "2i", 0.4082, 0.7809, 0.1107]], "relaxed_in": "r²SCAN+rVV10", "starting_structure": "a calculated one from the Alexandria database"}, "ground_state": {"method": "r²SCAN+rVV10", "program": "dft", "energy_above_hull_meV_per_atom": 0, "band_gap_eV": 1.19, "magnetic_order": "none"}, "notes_on_the_results": {"notes": ["The gap with spin–orbit coupling is HSE06's, less the 0.01 eV that the coupling takes from the gap in r²SCAN on this structure."]}, "run_times": {"this_property": ["HSE06 single point with band energies (12 atoms, 48 k-points, bands at 4 k-points): 45 s on 16 vCPUs (AMD EPYC).", "r²SCAN single point (12 atoms, 36 k-points): 10 s on 4 vCPUs (AMD EPYC).", "r²SCAN single point (12 atoms, 144 k-points): 12 s on 16 vCPUs (AMD EPYC).", "r²SCAN single point with band energies (12 atoms, 36 k-points, bands at 125 k-points): 16 s on 16 vCPUs (AMD EPYC).", "r²SCAN single point with band energies, 2 runs (12 atoms, 36 k-points): 13 s (bands at 30 k-points) and 27 s (bands at 31 k-points) on 4 vCPUs (AMD EPYC).", "r²SCAN+SOC single point with band energies (12 atoms, 36 k-points, with a search for the band edges over many further k-points): 19 s on 16 vCPUs (AMD EPYC).", "Together these used 28 vCPU-minutes.", "Of these, the runs added for a study of the band edges with spin–orbit coupling (methods run: r²SCAN, r²SCAN+SOC) used 16 vCPU-minutes.", "A calculation may also rest on runs that weren't added for it."]}}